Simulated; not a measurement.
{"material": "Re", "space_group": "P6_3/mmc (194)", "method": "Plane-wave PAW DFT in our DFT code, on a perfect, fully ordered crystal, which may really be disordered, or stable only at another pressure or temperature. The main method, r²SCAN, relaxed it at 0 K within its space group, and searched its primitive cell for a lower electronic or magnetic state. Its Fermi surface is in r²SCAN, PBEsol, LAK (the meta-GGA of Lebeda, Aschebrock and Kümmel), HSE06 and r²SCAN with spin–orbit coupling, all from that structure and any moments, with no further search. Spin–orbit coupling is left out unless it's named. The interpolated bands were cut into sheets at a row of energies, for a thermal mean at 295 K, and Chambers's formula was summed over the electrons' semiclassical orbits on them, without magnetic breakdown. Except in any section on phonons, the scattering isn't calculated. Every state is assumed to have either the same mean free path λ or the same relaxation time, whose size then cancels from the weak-field Hall coefficient. In r²SCAN, PBEsol, LAK, HSE06 and r²SCAN with spin–orbit coupling the sheets are the program's coarser ones, since the run with the usual ones failed. The Hall tensors for assumed scattering in r²SCAN, PBEsol, LAK, HSE06 and r²SCAN with spin–orbit coupling, at 295 K, and any bands' parts of them, come instead from further runs, in which our own code summed the weak-field limit of Chambers's formula over the sheets' triangles, with no orbits. Those sheets were cut at the usual accuracy, though in r²SCAN, LAK and r²SCAN with spin–orbit coupling without the program's optional refinement.", "definitions": "The Hall tensor R is that of E = (R B) × J, and is negative for electrons. Its mean is a third of its trace. The Hall density is 1/|eR|, from that mean, and counts the carriers only for a single round pocket. ρλ is the resistivity times an equal path, and its mean is that of the mean conductivity. The Hall mobility is the size of the mean R over the mean resistivity, so in an anisotropic metal it mixes directions. It's left out where the anisotropy is extreme, or puts it above the mobility for every choice of axes. The ballistic conductance is per area of the named plane. x lies along a, y in the plane of a and b, and z at right angles to both.", "tests": "Our tests, as shares of a Hall tensor's largest component (or of 0.5e-10 m³/C, if that is more), for assumed scattering: in the main method, finer meshes and sheets moved about 4,000 metals' tensors at 0 K by a median 0.3%, about one in 100 by over 10%, and the worst by 56%. Our own sum over the triangles stands in for the orbits where the usual sheets failed, where ρλ differs over tenfold between directions, or where the tensors at 0 and 295 K lie very far apart. In PBEsol, VASP with BoltzTraP2 repeated 131 cells of up to 8 atoms within a median 2.5% for equal paths and 5% for equal times, though a tenth were over about 20% off, and the worst 73%. The finer settings moved the mean transverse magnetoresistance at 100 T nm by a median 0.3% of itself and up to 20%, where it's over 0.001%. HSE06's k-mesh is twice as coarse as the others', and neither it nor the phonons' meshes were tested.", "lab_check": "Our Hall coefficients missed their lab check, which was fixed beforehand for equal paths. In 16 nonmagnetic elements at room temperature, the main method's differed from the measured ones by a median 59%, and had the wrong sign in 5 of the 14 that aren't near zero. For equal times they differed by 41%, with one of those signs wrong and another value near zero, and with the phonons' own scattering by 24% (in 15), with none wrong. Most of the measurements were taken at second hand, and one doubtful one was left out.", "series": ["Elemental metals: Hall coefficients"], "doubts": ["Some of these results are doubtful; see the notes after them."], "with_the_phonons'_scattering": {"method": "The linearised Boltzmann equation was solved at 295 K, at each functional's own 0 K lattice and without spin–orbit coupling, with harmonic phonons and their couplings from density-functional perturbation theory. It leaves out thermal expansion, anharmonicity, defects and all other scattering. The mean free path is ρλ over the resistivity, averaged over three axes.", "by_method": {"PBEsol": {"Hall_coefficient_1e-10_m3_C": {"field along a": 1.86, "field along c": 2.28, "mean": 2.0}, "resistivity_uohm_cm": {"along a": 13.9, "along c": 9.74, "mean": 12.2}, "mean_free_path_nm": 4.8, "Hall_mobility_cm2_V_s": 16.0, "cell_lengths_A": [2.751, 2.751, 4.442]}, "RPBE": {"Hall_coefficient_1e-10_m3_C": {"field along a": 2.04, "field along c": 2.52, "mean": 2.2}, "resistivity_uohm_cm": {"along a": 16.7, "along c": 11.6, "mean": 14.6}, "mean_free_path_nm": 4.22, "Hall_mobility_cm2_V_s": 15.0, "cell_lengths_A": [2.785, 2.785, 4.5]}}, "no_result": {"r²SCAN": "Its harmonic phonons have imaginary modes, of up to 1.3i meV, beside which the scattering has no converged value."}, "the_resistivity's_lab_check": "This method passed its lab check on elemental metals. At room temperature the main method differed from the measured phonon-limited resistivities of 7 nonmagnetic cubic metals by 8% on average (6 too low), and gave no value for one hexagonal one. In the one magnet, whose scattering by spins it leaves out, it was 55% too low. It differed from less certain values for Ru by 13% on average (all too low)."}, "Hall_coefficient_at_295_K_for_assumed_scattering_1e-10_m3_C": {"r²SCAN": {"equal_mean_free_paths": {"field along a": 0.199, "field along c": 1.17, "mean": 0.522}, "equal_relaxation_times": {"field along a": 1.05, "field along c": 2.17, "mean": 1.42}}, "PBEsol": {"equal_mean_free_paths": {"field along a": 0.217, "field along c": 1.16, "mean": 0.531}, "equal_relaxation_times": {"field along a": 1.06, "field along c": 2.06, "mean": 1.39}}, "LAK": {"equal_mean_free_paths": {"field along a": 0.181, "field along c": 1.19, "mean": 0.517}, "equal_relaxation_times": {"field along a": 0.946, "field along c": 2.33, "mean": 1.41}}, "HSE06": {"equal_mean_free_paths": {"field along a": 0.126, "field along c": 1.16, "mean": 0.469}, "equal_relaxation_times": {"field along a": 0.96, "field along c": 2.18, "mean": 1.37}}, "r²SCAN with spin–orbit coupling": {"equal_mean_free_paths": {"field along a": 1.47, "field along c": 1.54, "mean": 1.49}, "equal_relaxation_times": {"field along a": 2.83, "field along c": 2.47, "mean": 2.71}}}, "its_mean_for_equal_paths": {"sign": "All 5 methods with a value have it positive, though they share that assumption.", "range_across_methods_1e-10_m3_C": 1.02, "as_percent_of_their_mean_size": 140.0}, "from_that_mean": {"r²SCAN": {"sign": "as of holes", "Hall_density_1e22_per_cm3": 12.0, "Hall_density_per_atom": 1.76, "Hall_mobility_for_each_nm_of_path_cm2_V_s": 0.866}, "PBEsol": {"sign": "as of holes", "Hall_density_1e22_per_cm3": 11.7, "Hall_density_per_atom": 1.73, "Hall_mobility_for_each_nm_of_path_cm2_V_s": 0.904}, "LAK": {"sign": "as of holes", "Hall_density_1e22_per_cm3": 12.1, "Hall_density_per_atom": 1.77, "Hall_mobility_for_each_nm_of_path_cm2_V_s": 0.805}, "HSE06": {"sign": "as of holes", "Hall_density_1e22_per_cm3": 13.3, "Hall_density_per_atom": 1.96, "Hall_mobility_for_each_nm_of_path_cm2_V_s": 0.742}, "r²SCAN with spin–orbit coupling": {"sign": "as of holes", "Hall_density_1e22_per_cm3": 4.18, "Hall_density_per_atom": 0.614, "Hall_mobility_for_each_nm_of_path_cm2_V_s": 1.89}}, "by_band_in_r²SCAN_for_equal_paths": {"about": "The bands near the Fermi level, upwards in energy, but for those with next to no part. Two that a screw axis sticks together on a face of the zone count as one.", "bands": [{"percent_of_the_conductivity": 17.7, "part_of_the_mean_Hall_coefficient_1e-10_m3_C": 0.782}, {"percent_of_the_conductivity": 73.5, "part_of_the_mean_Hall_coefficient_1e-10_m3_C": 0.295}, {"percent_of_the_conductivity": 8.8, "part_of_the_mean_Hall_coefficient_1e-10_m3_C": -0.556}]}, "magnetoresistance": {"about": "The rise of the resistivity in a field, in % and to no finer than 0.001, for equal paths. It depends only on the field times the path. A mean is over fields and currents along x, y and z. These values have no lab check.", "transverse_mean": {"r²SCAN": {"100 T nm": 1.1, "1000 T nm": 28.0}, "PBEsol": {"100 T nm": 1.1, "1000 T nm": 27.0}, "LAK": {"100 T nm": 1.2, "1000 T nm": 29.0}, "HSE06": {"100 T nm": 1.2, "1000 T nm": 28.0}, "r²SCAN with spin–orbit coupling": {"100 T nm": 1.2, "1000 T nm": 30.0}}, "longitudinal_mean": {"r²SCAN": {"100 T nm": 0.54, "1000 T nm": 12.0}, "PBEsol": {"100 T nm": 0.51, "1000 T nm": 12.0}, "LAK": {"100 T nm": 0.6, "1000 T nm": 13.0}, "HSE06": {"100 T nm": 0.58, "1000 T nm": 12.0}, "r²SCAN with spin–orbit coupling": {"100 T nm": 0.28, "1000 T nm": 7.1}}, "in_r²SCAN_at_100_T_nm": {"field along x": {"current along x": 0.69, "current along y": 1.6, "current along z": 0.8}, "field along y": {"current along x": 1.6, "current along y": 0.68, "current along z": 0.8}, "field along z": {"current along x": 0.99, "current along y": 0.99, "current along z": 0.25}}}, "Fermi_surface": {"r²SCAN": {"rho_lambda_1e-16_ohm_m2": {"along a": 7.23, "along c": 4.53, "mean": 6.03}, "mean_speed_1e5_m_s": 7.19, "ballistic_conductance_1e15_S_m2": {"(0001)": 1.51, "(10-10)": 1.11, "(11-20)": 1.11, "(10-11)": 1.21}}, "PBEsol": {"rho_lambda_1e-16_ohm_m2": {"along a": 6.95, "along c": 4.49, "mean": 5.88}, "mean_speed_1e5_m_s": 7.0, "ballistic_conductance_1e15_S_m2": {"(0001)": 1.53, "(10-10)": 1.14, "(11-20)": 1.14, "(10-11)": 1.24}}, "LAK": {"rho_lambda_1e-16_ohm_m2": {"along a": 7.95, "along c": 4.65, "mean": 6.43}, "mean_speed_1e5_m_s": 7.06, "ballistic_conductance_1e15_S_m2": {"(0001)": 1.46, "(10-10)": 1.02, "(11-20)": 1.02, "(10-11)": 1.13}}, "HSE06": {"rho_lambda_1e-16_ohm_m2": {"along a": 7.81, "along c": 4.57, "mean": 6.32}, "mean_speed_1e5_m_s": 8.04, "ballistic_conductance_1e15_S_m2": {"(0001)": 1.48, "(10-10)": 1.04, "(11-20)": 1.04, "(10-11)": 1.15}}, "r²SCAN with spin–orbit coupling": {"rho_lambda_1e-16_ohm_m2": {"along a": 8.35, "along c": 7.18, "mean": 7.92}, "mean_speed_1e5_m_s": 6.38, "ballistic_conductance_1e15_S_m2": {"(0001)": 1.03, "(10-10)": 0.918, "(11-20)": 0.917, "(10-11)": 0.938}}}, "at_0_K": {"Hall_coefficient_1e-10_m3_C": {"r²SCAN": {"equal_mean_free_paths": {"field along a": 0.075, "field along c": 1.11, "mean": 0.42}, "equal_relaxation_times": {"field along a": 1.0, "field along c": 2.17, "mean": 1.39}}}, "largest_change_of_a_component_with_finer_meshes_and_sheets_in_r²SCAN": {"equal_mean_free_paths": {"1e-10_m3_C": 0.007, "percent_of_the_largest_component": 0.6}, "equal_relaxation_times": {"1e-10_m3_C": 0.001, "percent_of_the_largest_component": 0.0}}}, "copper_calculated_likewise": {"Hall_coefficient_at_295_K_1e-10_m3_C": {"with_the_phonons'_scattering": {"r²SCAN": -0.399, "PBEsol": -0.389, "RPBE": -0.477}, "equal_mean_free_paths": {"r²SCAN": -0.357, "PBEsol": -0.358, "LAK": -0.35, "HSE06": -0.375}, "equal_relaxation_times": {"r²SCAN": -0.452, "PBEsol": -0.453, "LAK": -0.444, "HSE06": -0.472}}, "transverse_magnetoresistance_at_100_T_nm_percent": {"r²SCAN": 0.027, "PBEsol": 0.027, "LAK": 0.027, "HSE06": 0.028}}, "structure_in_r²SCAN": {"conventional_cell": {"lengths_A": [2.7583, 2.7583, 4.462], "angles_deg": [90.0, 90.0, 120.0]}, "primitive_vectors_A": [[2.7583, 0.0, 0.0], [-1.3791, 2.3887, 0.0], [0.0, 0.0, 4.462]], "fractional_sites": [["Re", 0.3333, 0.6667, 0.75], ["Re", 0.6667, 0.3333, 0.25]]}, "notes_on_the_results": {"doubts": ["In HSE06 the program warned of a possible lower state, with a gap or unpaired spins, though true metals can get that warning too. None was searched for.", "Its lattice has imaginary harmonic phonons at 295 K in r²SCAN, of up to 1.3i meV. Whether the real crystal keeps this structure wasn't calculated."]}, "run_times": ["r²SCAN relaxation of the crystal, with a search for lower electronic states, in our DFT code (2 atoms): 22 s on 16 vCPUs (AMD EPYC).", "r²SCAN Fermi sheets at 295 K, with their orbits in a magnetic field, in our DFT code, in which at least one calculation stopped for want of memory: 16 s on 16 vCPUs (AMD EPYC).", "r²SCAN Fermi sheets at 295 K, with their orbits in a magnetic field, in our DFT code (2 atoms): 51 s on 16 vCPUs (Intel Xeon).", "r²SCAN Fermi sheets at 0 K, with their orbits in a magnetic field, in our DFT code, 2 runs (2 atoms): 26 to 40 s each on 16 vCPUs (AMD EPYC, Intel Xeon).", "PBEsol Fermi sheets at 295 K, with their orbits in a magnetic field, in our DFT code, in which at least one calculation stopped for want of memory: 14 s on 16 vCPUs (AMD EPYC).", "PBEsol Fermi sheets at 295 K, with their orbits in a magnetic field, in our DFT code (2 atoms): 20 s on 16 vCPUs (AMD EPYC).", "LAK Fermi sheets at 295 K, with their orbits in a magnetic field, in our DFT code, in which at least one calculation stopped for want of memory: 30 s on 16 vCPUs (AMD EPYC).", "LAK Fermi sheets at 295 K, with their orbits in a magnetic field, in our DFT code (2 atoms): 19 s on 16 vCPUs (AMD EPYC).", "HSE06 Fermi sheets at 295 K, with their orbits in a magnetic field, in our DFT code, in which at least one calculation stopped for want of memory: 24 s on 16 vCPUs (AMD EPYC).", "HSE06 Fermi sheets at 295 K, with their orbits in a magnetic field, in our DFT code (2 atoms): 42 s on 16 vCPUs (Intel Xeon).", "r²SCAN with spin–orbit coupling Fermi sheets at 295 K, with their orbits in a magnetic field, in our DFT code, in which at least one calculation stopped for want of memory: 41 s on 16 vCPUs (AMD EPYC).", "r²SCAN with spin–orbit coupling Fermi sheets at 295 K, with their orbits in a magnetic field, in our DFT code (2 atoms): 22 s on 16 vCPUs (AMD EPYC).", "r²SCAN phonons and their Hall coefficient, in our DFT code (2 atoms): 401 s on 32 vCPUs (Intel Xeon).", "PBEsol relaxation of the crystal, with a search for lower electronic states, in our DFT code (2 atoms): 23 s on 32 vCPUs (AMD EPYC).", "PBEsol phonons and their Hall coefficient, in our DFT code (2 atoms): 288 s on 32 vCPUs (AMD EPYC 9755).", "RPBE relaxation of the crystal, with a search for lower electronic states, in our DFT code (2 atoms): 24 s on 32 vCPUs (AMD EPYC).", "RPBE phonons and their Hall coefficient, in our DFT code (2 atoms): 340 s on 32 vCPUs (Intel Xeon).", "r²SCAN Fermi sheets at 295 K, for the sum over their triangles, in our DFT code (2 atoms): 40 s on 16 vCPUs (Intel Xeon).", "PBEsol Fermi sheets at 295 K, for the sum over their triangles, in our DFT code, 2 runs (2 atoms): 12 to 341 s each on 16 vCPUs (AMD EPYC, Intel Xeon).", "LAK Fermi sheets at 295 K, for the sum over their triangles, in our DFT code (2 atoms): 15 s on 16 vCPUs (AMD EPYC).", "HSE06 Fermi sheets at 295 K, for the sum over their triangles, in our DFT code, 2 runs (2 atoms): 21 to 205 s each on 16 vCPUs (AMD EPYC, Intel Xeon).", "r²SCAN with spin–orbit coupling Fermi sheets at 295 K, for the sum over their triangles, in our DFT code (2 atoms): 81 s on 16 vCPUs (Intel Xeon)."]}